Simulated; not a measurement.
{"material": "amorphous Ti₀.₉Zr₀.₁O₂ on Si", "family": "amorphous insulators on silicon, germanium and other cubic channels", "design": {"channel": "Si", "host": "Ti", "guest": "Zr", "share": 0.1, "nitrogen": 0}, "what": "one cell of amorphous Ti₀.₉Zr₀.₁O₂", "formula": "Ti31Zr3O68", "method": "Quenched from the melt with the learned potential PET-MAD, which also gave the vibrations, and relaxed with its cell in r²SCAN (our DFT code). The gap with vibrations is from one snapshot, so its difference from the gap at rest is noisy. A gap is at Γ. It passes over one filled level for every 20 anions, and up to as many empty ones that are spread over fewer than ten atoms. Our DFT code is version 0.2.0, and VASP is version 6.6.1, in our patched build r10. PET-MAD gives forces in two ways, as the gradient of its energy and by a quicker direct prediction, which needn't agree with it. This cell was quenched with the gradient, and the glasses in the method's own check against measurements with the direct forces. The optical permittivity is from r²SCAN in VASP.", "check_against_measurements": {"summary": "This method failed its check, against internal photoemission from one group on 12 channels and photoemission from seven groups on silicon. Between channels, a change in the insulator's conduction edge over the channel's valence edge was 0.68 eV off (root mean square), where 0.5 was allowed and predicting no change gives 0.70. A change of insulator was 0.69 eV off for electrons, against 0.64, and 0.87 for holes, against 0.92. Without silica, both were about twice as far off as predicting no change. Against internal photoemission, the conduction edges of insulators other than silica lay 0.5 eV too low on silicon, on average, and 0.5 eV too high on germanium. Barriers for holes were 0.7 eV too high on average, and Al₂O₃'s and HfO₂'s on silicon 0.9 to 2.3 eV too high. Nine of the alloy channels weren't compared, SiGe among them. The channel's gap, which the barrier for electrons subtracts, is unchecked, as are the density, the permittivity and the bonds.", "properties": {}}, "caveats": ["By our own rule, a cell is partly crystallised if its cations' strongest Bragg peak is over half a perfect crystal's. Glassy ones have 0.15 to 0.4 of it, and some lie between.", "The hybrid's gaps of these glasses can miss those of real films by about 2 eV either way. Silica's is 9.9 eV against a measured 8.9 (Afanas'ev and Stesmans, 2000)."], "quench_ps": 14.4, "partly_crystallised": false, "density_g_cm3": 3.285, "optical_permittivity_zz": 4.476, "gap_ev": {"r2scan": 3.469, "hse06": 4.658, "dielectric_dependent_pbe0": 5.169, "dielectric_dependent_pbe0_with_vibrations": 4.969}, "cations": {"Ti": {"anions_around": 5.226, "median_bond_angstrom": 1.91}, "Zr": {"anions_around": 6.667, "median_bond_angstrom": 2.135}}, "largest_force_left_ev_angstrom": 0.052, "structure_from_learned_potential": {"lattice_angstrom": [[11.315, 0.0, 0.0], [0.0, 11.315, 0.0], [0.0, 0.0, 11.315]], "sites_fractional": [["O", 0.6961, 0.2572, 0.1494], ["Ti", 0.8898, 0.3005, 0.7588], ["Ti", 0.3999, 0.1757, 0.7115], ["O", 0.541, 0.902, 0.4323], ["Ti", 0.6408, 0.6492, 0.2532], ["O", 0.1048, 0.7653, 0.3493], ["O", 0.8157, 0.5158, 0.9374], ["Ti", 0.6107, 0.4385, 0.4159], ["O", 0.2658, 0.2376, 0.6128], ["O", 0.9057, 0.4588, 0.7169], ["Ti", 0.7108, 0.9216, 0.3541], ["O", 0.5002, 0.7255, 0.9417], ["O", 0.5847, 0.5582, 0.7966], ["O", 0.1165, 0.8139, 0.7891], ["O", 0.3392, 0.8311, 0.7695], ["Ti", 0.7657, 0.8836, 0.846], ["O", 0.0985, 0.5595, 0.7595], ["O", 0.1068, 0.3097, 0.2133], ["Ti", 0.9863, 0.063, 0.3637], ["O", 0.2498, 0.1186, 0.0972], ["O", 0.2568, 0.3862, 0.3837], ["Ti", 0.9882, 0.8155, 0.2581], ["O", 0.6847, 0.2987, 0.3881], ["O", 0.17, 0.0219, 0.6719], ["O", 0.0908, 0.4129, 0.5341], ["O", 0.9696, 0.0465, 0.5364], ["O", 0.0966, 0.1861, 0.4292], ["O", 0.3231, 0.9125, 0.2745], ["O", 0.674, 0.998, 0.9461], ["O", 0.5229, 0.1423, 0.0861], ["Ti", 0.4755, 0.7066, 0.7846], ["Ti", 0.839, 0.0067, 0.6277], ["Ti", 0.6732, 0.0927, 0.0838], ["O", 0.7066, 0.7664, 0.3393], ["O", 0.5258, 0.5839, 0.3503], ["O", 0.7343, 0.5147, 0.3133], ["O", 0.6686, 0.6334, 0.0972], ["Ti", 0.2288, 0.9462, 0.8027], ["O", 0.3142, 0.6341, 0.3273], ["Ti", 0.4289, 0.8058, 0.0654], ["O", 0.4581, 0.0574, 0.6225], ["O", 0.5291, 0.1769, 0.8183], ["O", 0.0848, 0.9905, 0.2657], ["O", 0.3973, 0.9599, 0.0315], ["O", 0.0274, 0.2403, 0.6935], ["Ti", 0.011, 0.5255, 0.6063], ["Ti", 0.7905, 0.3581, 0.0161], ["O", 0.8825, 0.9208, 0.3442], ["O", 0.7234, 0.7365, 0.8729], ["Ti", 0.9878, 0.5275, 0.8838], ["Ti", 0.3755, 0.4786, 0.3003], ["O", 0.7534, 0.1942, 0.9605], ["Ti", 0.5934, 0.4183, 0.7104], ["Zr", 0.4098, 0.7991, 0.36], ["O", 0.3588, 0.6072, 0.7666], ["Ti", 0.1153, 0.1533, 0.5987], ["O", 0.3154, 0.1036, 0.8369], ["O", 0.4492, 0.345, 0.6756], ["Ti", 0.089, 0.3429, 0.3709], ["Zr", 0.2178, 0.691, 0.6995], ["O", 0.0534, 0.8333, 0.1081], ["O", 0.5078, 0.7636, 0.2072], ["O", 0.8806, 0.155, 0.2875], ["O", 0.6721, 0.9893, 0.7287], ["Ti", 0.6761, 0.5948, 0.9434], ["Ti", 0.1326, 0.454, 0.1524], ["O", 0.2825, 0.5419, 0.5646], ["O", 0.2891, 0.4732, 0.1637], ["Ti", 0.1954, 0.6669, 0.4376], ["O", 0.9028, 0.6821, 0.2441], ["Ti", 0.0309, 0.8306, 0.9409], ["Ti", 0.8043, 0.296, 0.2792], ["O", 0.9053, 0.579, 0.4865], ["Ti", 0.3689, 0.1313, 0.0009], ["Ti", 0.3185, 0.3929, 0.5451], ["Ti", 0.569, 0.9395, 0.5949], ["O", 0.9214, 0.3718, 0.3723], ["O", 0.0822, 0.482, 0.0024], ["O", 0.6864, 0.9975, 0.2143], ["O", 0.863, 0.8762, 0.7085], ["Ti", 0.6816, 0.1382, 0.8225], ["O", 0.6285, 0.4181, 0.9973], ["O", 0.7092, 0.3148, 0.7601], ["Ti", 0.9034, 0.5446, 0.3362], ["O", 0.2926, 0.7697, 0.5122], ["O", 0.0733, 0.5202, 0.2961], ["O", 0.4534, 0.398, 0.4487], ["O", 0.3976, 0.2951, 0.0065], ["Ti", 0.5316, 0.3205, 0.0893], ["O", 0.0912, 0.6685, 0.5683], ["O", 0.1574, 0.9536, 0.9498], ["O", 0.6456, 0.4683, 0.5699], ["O", 0.8674, 0.394, 0.1484], ["O", 0.5442, 0.7979, 0.6599], ["O", 0.9253, 0.3299, 0.9077], ["O", 0.8967, 0.9138, 0.935], ["Zr", 0.2134, 0.9441, 0.1333], ["O", 0.2813, 0.7717, 0.0822], ["O", 0.5018, 0.398, 0.2239], ["O", 0.7222, 0.9881, 0.5112], ["O", 0.8303, 0.1374, 0.729], ["O", 0.978, 0.6797, 0.925]]}, "structure_after_r2scan": {"lattice_angstrom": [[11.48, 0.138, 0.019], [0.138, 10.994, 0.199], [0.019, 0.199, 11.401]], "sites_fractional": [["O", 0.6953, 0.2526, 0.15], ["Ti", 0.8877, 0.3002, 0.7585], ["Ti", 0.3994, 0.1779, 0.7098], ["O", 0.5453, 0.9122, 0.431], ["Ti", 0.6462, 0.6521, 0.2496], ["O", 0.1038, 0.7547, 0.3499], ["O", 0.8103, 0.5145, 0.9347], ["Ti", 0.6075, 0.4344, 0.4148], ["O", 0.2638, 0.2404, 0.6108], ["O", 0.9064, 0.4629, 0.7151], ["Ti", 0.7182, 0.9199, 0.3595], ["O", 0.4994, 0.7064, 0.9445], ["O", 0.5868, 0.5571, 0.7913], ["O", 0.1186, 0.8112, 0.8009], ["O", 0.3381, 0.8248, 0.7781], ["Ti", 0.7689, 0.8833, 0.8485], ["O", 0.0967, 0.5505, 0.7655], ["O", 0.1156, 0.3036, 0.2179], ["Ti", 0.9888, 0.0601, 0.368], ["O", 0.2528, 0.1223, 0.089], ["O", 0.2539, 0.3951, 0.3849], ["Ti", 0.9911, 0.8143, 0.2606], ["O", 0.681, 0.2913, 0.3867], ["O", 0.1733, 0.018, 0.6724], ["O", 0.0886, 0.4202, 0.5321], ["O", 0.9712, 0.0447, 0.5406], ["O", 0.0967, 0.1839, 0.4309], ["O", 0.3261, 0.9307, 0.2673], ["O", 0.6735, 0.9947, 0.9459], ["O", 0.5216, 0.1374, 0.0859], ["Ti", 0.4702, 0.7029, 0.7855], ["Ti", 0.8411, 0.0056, 0.6291], ["Ti", 0.6727, 0.0889, 0.0834], ["O", 0.7055, 0.7615, 0.3492], ["O", 0.5301, 0.5767, 0.3344], ["O", 0.7381, 0.5094, 0.3144], ["O", 0.6753, 0.6373, 0.0964], ["Ti", 0.2284, 0.9452, 0.8082], ["O", 0.3238, 0.6436, 0.3346], ["Ti", 0.4308, 0.8011, 0.0615], ["O", 0.4603, 0.0603, 0.6215], ["O", 0.5279, 0.18, 0.8154], ["O", 0.0816, 0.9896, 0.2619], ["O", 0.4002, 0.9572, 0.0169], ["O", 0.0251, 0.2368, 0.6947], ["Ti", 0.0101, 0.5351, 0.6035], ["Ti", 0.7875, 0.3542, 0.0154], ["O", 0.8879, 0.9154, 0.3541], ["O", 0.7173, 0.7366, 0.8696], ["Ti", 0.9798, 0.523, 0.8852], ["Ti", 0.3735, 0.4821, 0.2964], ["O", 0.7481, 0.1923, 0.9594], ["Ti", 0.5892, 0.4182, 0.7079], ["Zr", 0.4166, 0.8158, 0.3543], ["O", 0.3614, 0.5955, 0.7703], ["Ti", 0.1143, 0.1536, 0.5988], ["O", 0.3154, 0.1054, 0.8345], ["O", 0.4446, 0.3483, 0.6707], ["Ti", 0.0887, 0.3477, 0.3692], ["Zr", 0.2115, 0.6781, 0.7179], ["O", 0.0575, 0.8279, 0.11], ["O", 0.5134, 0.7726, 0.2034], ["O", 0.8804, 0.1532, 0.2941], ["O", 0.6722, 0.9867, 0.7297], ["Ti", 0.6678, 0.5936, 0.945], ["Ti", 0.1331, 0.4514, 0.1487], ["O", 0.2844, 0.5513, 0.5672], ["O", 0.2847, 0.4851, 0.1639], ["Ti", 0.2129, 0.681, 0.4503], ["O", 0.8961, 0.6875, 0.2408], ["Ti", 0.0283, 0.8318, 0.9472], ["Ti", 0.8019, 0.2985, 0.2796], ["O", 0.9089, 0.5897, 0.484], ["Ti", 0.3714, 0.1341, 0.995], ["Ti", 0.3182, 0.3951, 0.543], ["Ti", 0.5718, 0.9401, 0.5936], ["O", 0.9211, 0.3692, 0.3718], ["O", 0.0765, 0.473, 0.0014], ["O", 0.6965, 0.9916, 0.2146], ["O", 0.8678, 0.8721, 0.7143], ["Ti", 0.679, 0.1364, 0.8215], ["O", 0.6256, 0.421, 0.9989], ["O", 0.7092, 0.3169, 0.7602], ["Ti", 0.9016, 0.5477, 0.3363], ["O", 0.3008, 0.7967, 0.4997], ["O", 0.0634, 0.5157, 0.283], ["O", 0.4501, 0.3981, 0.4462], ["O", 0.401, 0.3017, 0.9988], ["Ti", 0.5288, 0.3181, 0.0883], ["O", 0.1001, 0.6789, 0.5767], ["O", 0.1531, 0.9582, 0.9512], ["O", 0.6401, 0.4673, 0.5657], ["O", 0.8647, 0.3883, 0.1448], ["O", 0.5397, 0.7956, 0.6585], ["O", 0.9218, 0.3251, 0.9066], ["O", 0.8957, 0.9182, 0.94], ["Zr", 0.2117, 0.9448, 0.131], ["O", 0.2857, 0.7704, 0.0912], ["O", 0.4914, 0.3883, 0.221], ["O", 0.7258, 0.9825, 0.5154], ["O", 0.8282, 0.1349, 0.7312], ["O", 0.9729, 0.679, 0.9242]]}, "run_times": ["r²SCAN and HSE06 on the channel's crystal in our DFT code (8 atoms): 26 s on 16 vCPUs (Intel Xeon).", "melt and quench of the insulator on the channel with PET-MAD, 10 runs (221 atoms): 672 to 1,486 s each on 16 vCPUs (AMD EPYC, Intel Xeon).", "r²SCAN relaxation of the stack in our DFT code, 10 runs (221 atoms): 139 to 474 s each on 16 vCPUs (AMD EPYC, Intel Xeon).", "melt, quench and vibrations of the glass with PET-MAD, on its energy's gradient, 6 runs (102 atoms): 3,658 to 3,861 s each on 4 vCPUs (AMD EPYC).", "r²SCAN relaxation of the glass in our DFT code, 6 runs (102 atoms): 208 to 464 s each on 16 vCPUs (AMD EPYC, Intel Xeon).", "levels of the glass in our DFT code, once with HSE06 and twice with dielectric-dependent PBE0, 6 runs (102 atoms): 257 to 1,268 s each on 16 vCPUs (AMD EPYC, Intel Xeon)."]}